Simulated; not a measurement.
{"formula": "ScMgIn2", "space_group": "P4/mmm", "property": "Bader charges", "method": {"name": "r²SCAN, with Bader's analysis of the density", "program": "our DFT code", "known_error": "In our tests on over 100 crystals, our DFT code's and VASP's mean charges of an element differed by 0.01 e in the median, and by about 0.3 e at most, in perchlorates, where our DFT code's match a calculation with all the electrons."}, "notes": ["A Bader charge is not an oxidation state: in a salt it's usually smaller, and in an alloy it also counts how the atoms share the space.", "Our own script averages the atoms' charges, and gives any maximum of the density on a bond between two like atoms of a non-metal or metalloid to those atoms.", "Electrons between the atoms, as in an electride, count as an atom's unless the density has a maximum there."], "values": {"mean_charges_e": {"Sc": 1.33, "Mg": 1.42, "In": -1.37}, "mean_basin_volumes_Å3": {"Sc": 13.5, "Mg": 7.6, "In": 33.0}}, "structure": {"cell": {"a": 4.485, "c": 4.338}, "sites": [["Sc", "1a", 0, 0, 0], ["Mg", "1c", 0.5, 0.5, 0], ["In", "2e", 0, 0.5, 0.5]], "relaxed_in": "r²SCAN", "starting_structure": "a calculated one from the Alexandria database"}, "ground_state": {"method": "r²SCAN", "program": "our DFT code", "energy_above_hull_meV_per_atom": 0, "magnetic_order": "none"}, "run_times": {"this_property": ["Our DFT code, r²SCAN single point with Bader charges (4 atoms, 2,420 k-points): 20 s on 4 vCPUs (AMD EPYC)."]}}